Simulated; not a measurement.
{"title": "Ag dissolved in TiN", "series": ["Ag in conducting nitrides, between the sites", "Ag in conducting nitrides, on a metal's site", "Ag in conducting nitrides, on a non-metal's site", "Guests in TiN, between the sites", "Guests in TiN, on the N site", "Guests in TiN, on the Ti site"], "method": "Plane-wave PAW DFT in our DFT code, in a neutral periodic cell of the ideal crystal, of fixed size, at 0 K, with no zero-point energy or spin–orbit coupling. The learned potentials PET-MAD-S 1.6 and PET-OMat-S 1.0 proposed starting structures, and give none of the values. r²SCAN relaxed them with quicker settings: a 2×2×2 k-mesh, a smearing of 0.2 eV, coarser grids, larger cores for a host's late metals, and plane waves that fade out around 390 eV. r²SCAN's energies are single points at those structures, on a 6×6×6 mesh (interpolated from a coarser one) with that cutoff at 510 eV and a search for lower electronic and magnetic states, and are extrapolated from a smearing of 0.1 eV to none. PBEsol, RPBE and optB86b-vdW gave single points on the coarse mesh, with spin only where r²SCAN has moments and with those structures stretched to each one's own lattice, and take r²SCAN's correction for the mesh.", "definitions": "A solution energy is that of putting one guest atom in the crystal, and is positive where that costs energy. The guest comes from face-centred cubic Ag. A removed host atom goes to a reservoir at either of two limits. Each is where the host meets that pure element (hexagonal close-packed Ti; N₂ gas) or, if that comes first, where the other element's vacancies cost nothing. Each method has its own limits, which are named as in r²SCAN. These are outer bounds, which ignore antisites, the host's other compounds and any that the guest would form. A relaxation volume is by how much the defect would swell a free crystal, from the cell's pressure. The strain energy is roughly what that swelling would take off the solution energy, and hasn't been taken off. A route's highest saddle includes the making of any vacancy, and so is its activation energy in equilibrium, along its easiest direction. Routes and sites that aren't listed aren't compared, and may be lower.", "known_errors": "These solution energies haven't been checked against measurements. Interstitials' barriers in compounds haven't been checked against measurements. In compounds, activation energies were on average 51% off the measured ones, and 9 of 10 were too high. That misses our mark for the values. In tests, a final mesh 1.6 times as dense moved 9 solution energies by 0.03 eV on average (0.9% of their size, and 0.06 eV at most). Cells of twice the size moved 15 solution energies by 0.05 eV on average (1.4% of their size, and 0.19 eV at most). VASP in our DFT code's place moved 9 solution energies by 0.01 eV on average (0.3% of their size, and 0.03 eV at most).", "host": {"name": "TiN", "structure": "rock salt", "space_group": "Fm-3m (225)", "r²SCAN lattice constants, Å": [4.232, 4.232, 4.232], "r²SCAN bulk modulus, GPa": 296, "supercell": "128 sites, at least 11.97 Å from their images", "formation energy, eV per atom": {"r²SCAN": -1.95, "PBEsol": -1.93, "RPBE": -1.52, "optB86b-vdW": -1.94}, "r²SCAN mean Bader charges, e": {"Ti": 1.83, "N": -1.83}, "r²SCAN chemical potentials, in eV from the pure elements'": {"Ti-rich (where N vacancies cost nothing)": {"Ti": -0.89, "N": -3.01}, "N-rich (where Ti vacancies cost nothing)": {"Ti": -3.11, "N": -0.8}}}, "sites": {"on the Ti site": {"solution energy, eV": {"against pure Ti": {"r²SCAN": 6.69, "PBEsol": 6.93, "RPBE": 6.42, "optB86b-vdW": 6.79}, "Ti-rich (where N vacancies cost nothing)": {"r²SCAN": 5.8, "PBEsol": 5.84, "RPBE": 5.43, "optB86b-vdW": 5.85}, "N-rich (where Ti vacancies cost nothing)": {"r²SCAN": 3.58, "PBEsol": 3.3, "RPBE": 3.67, "optB86b-vdW": 3.33}}, "agreement": "r²SCAN, PBEsol, RPBE and optB86b-vdW put its value against pure Ti from 6.42 to 6.93 eV, a spread of 8% of r²SCAN's value.", "in r²SCAN": {"guest's nearest atoms' distances, Å": {"N": [2.28, 2.28, 2.28, 2.28, 2.28, 2.28]}, "guest's Bader charge, e": 0.55, "guest's Bader volume, Å³": 12.6, "guest's moment, μB": 0.0, "relaxation volume, Å³": 6.1, "those distances in the perfect crystal, Å": {"N": [2.12, 2.12, 2.12, 2.12, 2.12, 2.12]}, "guest's distance from the site, Å": 0.0, "largest move of a host atom, Å": 0.16, "strain energy of the fixed cell, eV": 0.03, "atoms around the guest (x y z from it, Å)": "N 0.00 0.00 -2.28; N 0.00 2.28 0.00; N -2.28 0.00 0.00; N 0.00 -2.28 0.00; N 0.00 0.00 2.28; N 2.28 0.00 0.00; Ti -2.11 0.00 -2.11; Ti 0.00 -2.11 -2.11; Ti -2.11 -2.11 0.00; Ti 0.00 2.11 2.11; Ti 2.11 2.11 0.00; Ti 0.00 2.11 -2.11; Ti 2.11 0.00 2.11; Ti -2.12 2.11 0.00; Ti 2.11 0.00 -2.11; Ti -2.11 0.00 2.12; Ti 2.12 -2.11 0.00; Ti 0.00 -2.12 2.11"}}, "on the N site": {"solution energy, eV": {"against pure N": {"r²SCAN": 9.09, "PBEsol": 8.61, "RPBE": 7.87, "optB86b-vdW": 8.58}, "Ti-rich (where N vacancies cost nothing)": {"r²SCAN": 6.08, "PBEsol": 5.84, "RPBE": 5.83, "optB86b-vdW": 5.65}, "N-rich (where Ti vacancies cost nothing)": {"r²SCAN": 8.29, "PBEsol": 8.37, "RPBE": 7.59, "optB86b-vdW": 8.17}}, "agreement": "r²SCAN, PBEsol, RPBE and optB86b-vdW put its value against pure N from 7.87 to 9.09 eV, a spread of 13% of r²SCAN's value.", "in r²SCAN": {"guest's nearest atoms' distances, Å": {"Ti": [2.39, 2.39, 2.39, 2.39, 2.39, 2.39], "N": [3.0, 3.0, 3.0, 3.0, 3.0, 3.0, 3.01, 3.01, 3.01, 3.01, 3.01, 3.01]}, "guest's Bader charge, e": -0.78, "guest's Bader volume, Å³": 16.6, "guest's moment, μB": 0.0, "relaxation volume, Å³": 15.3, "those distances in the perfect crystal, Å": {"Ti": [2.12, 2.12, 2.12, 2.12, 2.12, 2.12]}, "guest's distance from the site, Å": 0.0, "largest move of a host atom, Å": 0.27, "strain energy of the fixed cell, eV": 0.18, "atoms around the guest (x y z from it, Å)": "Ti 0.00 0.00 -2.39; Ti -2.39 0.00 0.00; Ti 0.00 2.39 0.00; Ti 0.00 -2.39 0.00; Ti 0.00 0.00 2.39; Ti 2.39 0.00 0.00; N -2.12 0.00 -2.12; N -2.12 -2.12 0.00; N 0.00 -2.12 -2.12; N 2.12 2.12 0.00; N 0.00 2.12 2.12; N 2.12 0.00 2.12; N -2.13 2.13 0.00; N 0.00 2.13 -2.13; N 2.13 0.00 -2.13; N -2.13 0.00 2.13; N 2.13 -2.13 0.00; N 0.00 -2.13 2.13"}}, "added, as an interstitial": {"solution energy, eV": {"r²SCAN": 12.66, "PBEsol": 12.56, "RPBE": 11.97, "optB86b-vdW": 12.42}, "agreement": "r²SCAN, PBEsol, RPBE and optB86b-vdW put it from 11.97 to 12.66 eV, a spread of 5% of r²SCAN's value.", "in r²SCAN": {"form": "The guest lies off the sites, 1.83 Å from the nearest.", "guest's nearest atoms' distances, Å": {"N": [2.07, 2.07, 2.07, 2.07], "Ti": [2.29, 2.29, 2.29, 2.29]}, "guest's Bader charge, e": 0.3, "guest's Bader volume, Å³": 11.5, "guest's moment, μB": 0.0, "relaxation volume, Å³": 27.4, "atoms around the guest (x y z from it, Å)": "N -1.20 1.19 1.19; N 1.19 1.19 -1.20; N 1.19 -1.20 1.19; N -1.19 -1.20 -1.20; Ti 1.32 1.32 1.32; Ti -1.32 1.32 -1.32; Ti -1.32 -1.33 1.32; Ti 1.32 -1.32 -1.32", "strain energy of the fixed cell, eV": 0.57}}}, "compared": {"Ti-rich (where N vacancies cost nothing)": {"lowest of these sites": {"r²SCAN": "Ti site", "PBEsol": "N site", "RPBE": "Ti site", "optB86b-vdW": "N site"}, "each route's highest saddle over the guest on its lowest site, or in a pair with a vacancy where that lies lower, eV": {"as an interstitial": {"r²SCAN": 7.48, "PBEsol": 7.38, "RPBE": 7.11, "optB86b-vdW": 7.37}, "by Ti vacancies": {"r²SCAN": 5.56, "PBEsol": 6.0, "RPBE": 4.78, "optB86b-vdW": 6.08}, "by N vacancies": {"r²SCAN": 3.77, "PBEsol": 3.45, "RPBE": 3.5, "optB86b-vdW": 3.46}}, "such a pair's depth under the lowest site, with its vacancy paid for and with no clusters, eV": {"on N sites": {"r²SCAN": -0.24, "PBEsol": 0.04, "RPBE": -0.36, "optB86b-vdW": 0.04}}, "lowest of these routes": {"r²SCAN": "by N vacancies", "PBEsol": "by N vacancies", "RPBE": "by N vacancies", "optB86b-vdW": "by N vacancies"}}, "N-rich (where Ti vacancies cost nothing)": {"lowest of these sites": {"r²SCAN": "Ti site", "PBEsol": "Ti site", "RPBE": "Ti site", "optB86b-vdW": "Ti site"}, "each route's highest saddle over the guest on its lowest site, or in a pair with a vacancy where that lies lower, eV": {"as an interstitial": {"r²SCAN": 9.69, "PBEsol": 9.9, "RPBE": 8.91, "optB86b-vdW": 9.67}, "by Ti vacancies": {"r²SCAN": 3.34, "PBEsol": 3.44, "RPBE": 3.06, "optB86b-vdW": 3.35}, "by N vacancies": {"r²SCAN": 10.42, "PBEsol": 11.04, "RPBE": 8.83, "optB86b-vdW": 10.79}}, "such a pair's depth under the lowest site, with its vacancy paid for and with no clusters, eV": {"on Ti sites": {"r²SCAN": 0.0, "PBEsol": 0.03, "RPBE": 0.04, "optB86b-vdW": 0.01}}, "lowest of these routes": {"r²SCAN": "by Ti vacancies", "PBEsol": "by Ti vacancies", "RPBE": "by Ti vacancies", "optB86b-vdW": "by Ti vacancies"}}}, "run_times": ["r²SCAN relaxation of the perfect supercell, in our DFT code (128 atoms): 56 s on 16 vCPUs (AMD EPYC).", "r²SCAN single points at the full cutoff, on the fine mesh with a search for lower electronic states, and on the coarse mesh, in our DFT code, 5 runs (128 to 129 atoms): 344 to 1,177 s each on 32 vCPUs (AMD EPYC, Intel Xeon).", "single points in PBEsol, RPBE, optB86b-vdW, in our DFT code, 4 runs (128 to 129 atoms): 128 to 489 s each on 8 vCPUs (AMD EPYC).", "relaxations of a reference crystal or molecule in each functional, in our DFT code, 8 runs (1 to 2 atoms): 6 to 14 s each on 8 vCPUs (AMD EPYC).", "a search for single sites' forms with the learned potential PET-OMat-S 1.0, which only proposes structures, 2 runs (128 atoms): 85 to 99 s each on 4 vCPUs (AMD EPYC).", "r²SCAN relaxations of one site, in our DFT code, 2 runs (128 atoms): 113 to 116 s each on 8 vCPUs (AMD EPYC).", "a search for forms and paths with the learned potential PET-OMat-S 1.0, which only proposes structures (129 atoms): 1,358 s on 8 vCPUs (AMD EPYC).", "a stretch of the search for the lowest path, which is many r²SCAN relaxations and elastic bands, in our DFT code, 2 runs (129 atoms): 1,209 to 2,756 s each on 16 vCPUs (AMD EPYC).", "single points in HSE06, in our DFT code (129 atoms): 48 s on one H200."]}